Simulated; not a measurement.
{"formula": "PuHI", "space_group": "P4/nmm", "property": "magnetic ground state among collinear orders", "method": {"name": "r²SCAN+rVV10", "program": "dft", "known_error": "On compounds of Ce, Yb and the actinides in our tests, it told rightly whether a magnet has a net moment or is an antiferromagnet in 29 of 41, and gave moments to 30 of 43 that have no magnetic order."}, "notes": ["The moments are spins alone, and a site's is that within a sphere whose radius is about 0.4 of its atom's shortest bond.", "The values with spin–orbit coupling rest on a further run, with no atom moved and the spins started along c. All the others leave it out. A small change in an actinide's spin doesn't show that the coupling matters little.", "The polarisation is averaged over about 0.1 eV.", "A partly filled 5f shell has several states in r²SCAN, and a calculation can end in one that is up to 0.1 eV per atom above the lowest, with another gap and another ranking of the magnetic orders. In our tests, r²SCAN's volumes for metals with moments on plutonium ran from 6% too small to 10% too large.", "The moments on plutonium are the spins alone, without the orbital moment, which opposes the spin and is usually as large or larger. The real moments on plutonium, and their order, may be quite different, and in many such metals they vanish. With five 5f electrons plutonium's real moment is about 1 μB at most, and with six it is zero, so a larger spin here doesn't mean a larger real moment.", "Without a U, r²SCAN+rVV10 can turn an insulating oxide or halide with moments into a metal.", "r²SCAN+rVV10 can give a metal moments that are too large, or that the real one lacks, and can choose the wrong order."], "caution": "Some of these results are doubtful; see the notes after them.", "values": {"magnetic_order": "ferromagnetic", "kind_of_order_is_decided_in_this_method": true, "net_moment_μB_per_formula_unit": 6.0, "magnetisation_T": 1.04, "site_moments_μB": {"Pu": 4.81, "H": 0.04}, "spin_polarisation_at_fermi_level_percent": 100, "whole_band_gap_of_the_insulating_spin_eV": 3.47, "with_spin_orbit": {"sizes_of_spin_moments_μB": {"Pu": 4.63}, "net_spin_moment_μB_per_formula_unit": 5.88}, "without_it_on_the_same_k_points": {"sizes_of_spin_moments_μB": {"Pu": 4.81}, "net_spin_moment_μB_per_formula_unit": 6.0}, "list_of_orders": [{"order": "parallel spins", "energy_meV_per_magnetic_atom": 0}, {"order": "spins opposed in none of the Pu–Pu pairs at 3.65 Å, none at 4.23 Å, all at 6.17 Å and all at 7.49 Å", "energy_meV_per_magnetic_atom": 10.1}, {"order": "spins opposed in 1/4 of the Pu–Pu pairs at 3.65 Å, half at 4.23 Å, 1/4 at 6.17 Å and none at 7.49 Å", "energy_meV_per_magnetic_atom": 23}, {"order": "spins opposed in half of the Pu–Pu pairs at 3.65 Å, all at 4.23 Å, half at 6.17 Å and all at 7.49 Å", "energy_meV_per_magnetic_atom": 41}]}, "structure": {"origin_choice": 2, "cell": {"a": 4.227, "c": 7.5}, "sites": [["Pu", "2c", 0.25, 0.25, 0.1398], ["H", "2a", 0.75, 0.25, 0], ["I", "2c", 0.25, 0.25, 0.6702]], "relaxed_in": "r²SCAN+rVV10", "starting_structure": "a calculated one from the Alexandria database"}, "ground_state": {"method": "r²SCAN+rVV10", "program": "dft", "energy_above_hull_meV_per_atom": 3}, "notes_on_the_results": {"notes": ["By their coarse meshes of k-points, the list's energies can be several meV off.", "The pairs that I bridges at over 140° are Pu–I–Pu at 7.50 Å (180°).", "This is the lowest state found from 14 collinear starts. The list's distances and energies, per Pu, are from rougher runs with fewer k-points, on the structure relaxed from parallel spins. With the two compared states relaxed and with the full k-points, the best other state lies 9.3 meV per Pu higher. The list leaves out further states, from +41 up.", "It is a half-metal, with its gap in the minority spin. DFT can miss strong correlation in the 5f bands of plutonium, so the real states at the Fermi level may be quite different.", "Spin–orbit coupling takes the ground state's density of states at the Fermi level from 0.20 to 0.88 per eV per atom. So large a change may come from a sharp peak, and is then unreliable."]}}